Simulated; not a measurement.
{"formula": "Cs4FeO4", "space_group": "P2_1/c", "property": "refractive index and optical absorption", "method": {"name": "r²SCAN+U by independent particles, moved to HSE06's gap, without excitons, local fields, phonons or spin–orbit coupling", "program": "dft", "known_error": "We have no test on magnets, and in our tests on 54 other crystals with direct gaps over 1.2 eV, it missed the refractive index measured below the gap by 3% on average."}, "notes": ["The onsets share the error of HSE06's gap. In our tests on 44 magnetic insulators of 3d metals, HSE06 missed the measured gap, mostly an edge of absorption, by 0.7 eV on average, and was usually too wide.", "The remaining notes are on the crystal's structure and ground state.", "In our tests on oxides, the gap in r²SCAN with a U missed measured ones by 0.5 eV on average, and was about as often too wide as too narrow.", "r²SCAN+U can choose the wrong magnetic order, or give one to a crystal that really has none."], "caution": "Some of these results are doubtful; see the notes after them.", "values": {"refractive_index_at_long_wavelengths": 1.87, "electronic_permittivity": 3.5, "refractive_index_at_589_nm": 2.0, "refractive_index_at_589_nm_by_polarisation": {"at 20° from c": 1.9, "along b": 2.04, "at 11° from a": 2.05}, "birefringence_at_long_wavelengths": 0.074, "birefringence_at_589_nm": 0.152, "abbe_number": null, "onset_of_direct_absorption_at_1_per_μm_eV": 2.34, "onset_above_band_gap_eV": 0.01, "onset_of_direct_absorption_at_10_per_μm_eV": 2.4, "direct_absorption_at_589_nm_per_μm": 0, "efficiency_of_an_ideal_solar_cell_0.5_μm_thick_by_direct_absorption_percent": 8.5}, "structure": {"cell": {"a": 10.859, "b": 6.93, "c": 11.625, "beta": 98.94}, "sites": [["Cs", "4e", 0.0641, 0.0799, 0.3259], ["Cs", "4e", 0.1613, 0.619, 0.5075], ["Cs", "4e", 0.3905, 0.7087, 0.7866], ["Cs", "4e", 0.4071, 0.2353, 0.9317], ["Fe", "4e", 0.2408, 0.1309, 0.6465], ["O", "4e", 0.0936, 0.2246, 0.5785], ["O", "4e", 0.1984, 0.5012, 0.2696], ["O", "4e", 0.3363, 0.1524, 0.1648], ["O", "4e", 0.3395, 0.5368, 0.0808]], "relaxed_in": "r²SCAN+U (U = 2.5 eV on Fe)", "starting_structure": "a calculated one from the Materials Project"}, "ground_state": {"method": "r²SCAN+U", "program": "dft", "energy_above_hull_meV_per_atom": 0, "magnetic_order": "antiferromagnetic", "kind_of_order_is_decided_in_this_method": false}, "notes_on_the_results": {"notes": ["Every transition is moved up by 1.22 eV, which makes the least direct gap 2.34 eV, as in HSE06. That is also its band gap, to within 0.02 eV.", "The transition across r²SCAN+U's least direct gap, at Γ, is weak: its Kane energy 2|p|²/m is 0.02 eV, as a mean over polarisations. That is summed over the 2 transitions within about 0.03 eV of the lowest. No transition at that point up to 3.0 eV higher has a mean Kane energy of 1 eV. But absorption is strong just above that gap, so the transition across the least direct gap doesn't describe the edge.", "The polarisations' onsets lie close together: their spread, from where one reaches 1 per μm to where all do, is 0.04 eV.", "Up to 9 eV, the mean ε₂, smoothed by 0.1 eV, has 7 peaks, of which the lowest in energy and the most prominent are 1.2 at 2.4 eV, 1.0 at 3.5 eV, 2.1 at 5.1 eV and 3.8 at 7.9 eV.", "The mean index doesn't rise from 656 nm to 486, where it is 1.95 and 1.64, so it has no Abbe number.", "Sunlight (AM1.5G) offers 8.5 mA/cm² above the band gap of 2.33 eV, of which a film 500 nm thick on a mirror, with no reflection at its front, absorbs 4.6. With only the radiative loss of a perfect absorber with that gap, a film's efficiency would be 8.5%. That is as uncertain as the absorption near the edge.", "The shift exceeds the gap that it corrects, so the strength of the absorption near the edge is uncertain. Where that absorption is strong, the index is uncertain too, even at long wavelengths. In a magnet one shift for all transitions is crude, and those within an ion's own shell, which colour many such crystals, are missing.", "The remaining notes are on the crystal's structure and ground state.", "The magnetic order is undecided, since the lowest states are too close to rank with confidence."]}, "run_times": {"this_property": ["HSE06 single point with band energies (36 atoms, 12 k-points, bands at 6 k-points, spin-polarised): 94 s on 32 vCPUs (AMD EPYC).", "r²SCAN+U single point with independent-particle optics (36 atoms, 48 k-points, 24-point k-mesh for the optics, 330 bands, k·p interpolation between the k-points, spin-polarised): 3.0 min on 16 vCPUs (AMD EPYC).", "r²SCAN+U single point with independent-particle optics (36 atoms, 48 k-points, 1 k-point for the optics, 73 empty bands, spin-polarised): 3.1 min on 16 vCPUs (AMD EPYC).", "Together these used 2.5 vCPU-hours."]}}